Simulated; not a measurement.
{"formula": "Ti5WMn6", "space_group": "Cmmm", "property": "electric field gradients and quadrupole couplings", "method": {"name": "r²SCAN", "program": "dft", "known_error": "In our tests on 74 crystals, none a known magnet or with a U, 83 quadrupole couplings lay typically 10% from the measured ones, but small ones can be far off, and in four salts with nearly degenerate d orbitals Fe's Mössbauer splittings were mostly 1.6 to 3 times too large."}, "notes": ["The gradients are for atoms at rest. Vzz is the tensor's principal value of largest size. A coupling is the size of eQVzz/h, for the isotope's tabulated quadrupole moment Q (Stone, IAEA, INDC(NDS)-0833, 2021). A site's number counts its element's sites in the structure's order.", "Spin–orbit coupling is left out, which can move the gradients at and beside W. In our tests it moved some heavy elements' by next to nothing, and Bi's in Bi₂Se₃ by over half.", "We haven't compared a gradient at W with measurement, so the known error doesn't cover it.", "The gradients are those of the magnetic state, whose order, uneven filling of the orbitals or slight distortion can give a site a gradient or an asymmetry that the structure's symmetry forbids. Where it makes a site's atoms differ, the largest is given. An NQR line leaves out the hyperfine field of that order, which would split it.", "The remaining notes are on the crystal's structure and ground state.", "r²SCAN can give a metal moments that are too large, or that the real one lacks, and can choose the wrong order."], "caution": "Some of these results are doubtful; see the notes after them.", "values": {"sites": {"Ti1": {"Vzz_1e21_V_per_m2": -0.4, "asymmetry": 0.52, "isotope": "49Ti", "quadrupole_coupling_size_MHz": 2.38, "highest_NQR_line_MHz": 0.495}, "Ti2": {"Vzz_1e21_V_per_m2": -0.05, "asymmetry": 0.15, "isotope": "49Ti", "quadrupole_coupling_size_MHz": 0.312, "highest_NQR_line_MHz": 0.067}, "Ti3": {"Vzz_1e21_V_per_m2": 0.25, "asymmetry": 0.19, "isotope": "49Ti", "quadrupole_coupling_size_MHz": 1.52, "highest_NQR_line_MHz": 0.325}, "W": {"Vzz_1e21_V_per_m2": -1.08, "asymmetry": 0.42}, "Mn1": {"Vzz_1e21_V_per_m2": -0.7, "asymmetry": 0.17, "Vzz_axis": "along a", "isotope": "55Mn", "quadrupole_coupling_size_MHz": 5.6, "highest_NQR_line_MHz": 1.67}, "Mn2": {"Vzz_1e21_V_per_m2": -0.37, "asymmetry": 0.96, "Vzz_axis": "along its bonds to Ti and W", "isotope": "55Mn", "quadrupole_coupling_size_MHz": 2.98, "highest_NQR_line_MHz": 0.794}}}, "structure": {"cell": {"a": 4.226, "b": 12.652, "c": 5.963}, "sites": [["Ti", "2a", 0, 0, 0], ["Ti", "4i", 0, 0.3332, 0], ["Ti", "4j", 0, 0.3321, 0.5], ["W", "2d", 0, 0, 0.5], ["Mn", "4l", 0, 0.5, 0.2547], ["Mn", "8n", 0, 0.1647, 0.252]], "relaxed_in": "r²SCAN", "starting_structure": "a guess, made by putting other elements into another crystal's structure, and relaxing or resizing it with learned potentials"}, "ground_state": {"method": "r²SCAN", "program": "dft", "energy_above_hull_meV_per_atom": 23, "magnetic_order": "ferrimagnetic"}, "notes_on_the_results": {"notes": ["At Mn1, a coarser mesh of k-points changes the gradient by 10%.", "At Mn2, a coarser mesh of k-points changes the gradient by 11%.", "By Löwdin's projections, Mn1's d orbitals hold 5.98 electrons, and dxy + dx²−y² − (dxz + dyz)/2 − dz² is +0.04, with z along the axis of Vzz; Mn2's d orbitals hold 5.98 electrons, and dxy + dx²−y² − (dxz + dyz)/2 − dz² is +0.05, with z along the axis of Vzz. These counts move charge from anions to cations, so they compare only between sites with like neighbours, and to about 0.03 electron. A positive imbalance makes Vzz more positive, but uneven p orbitals, which aren't counted, often outweigh it.", "At Ti1, Ti2, Ti3 and W, a coarser mesh of k-points may change the gradient by up to a quarter, or by 0.04 × 10²¹ V/m² where it is small.", "Where the asymmetry is near 1, Vzz's sign and axis say little."]}, "run_times": {"this_property": ["r²SCAN single point with electric field gradients, 2 runs (12 atoms, spin-polarised): 51 s (540 k-points) and 1.7 min (1,200 k-points) on 16 vCPUs (AMD EPYC).", "r²SCAN single point (12 atoms, 540 k-points, spin-polarised): 47 s on 16 vCPUs (AMD EPYC).", "Together these used 54 vCPU-minutes."]}}